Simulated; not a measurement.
{"series": "Mo(N(CH3)2)4* → Mo(CH3NCH2)(N(CH3)2)3* + H* on Mo(321)", "what_changes": "the layer that covers the face", "about": "These values are gathered from the members' own records, and the series may have further members that aren't given here. A pair of members is compared in the methods that have both. The methods disagree on it if two put it in opposite orders, each by more than any stated margin, and it's otherwise too close to tell if one is within that margin. Signs are counted likewise. A percentage is null where the mean size is within the margin. Agreement between methods doesn't show that they're right.", "quantities": [{"quantity": "the top above the free molecule, in eV", "methods_and_checks": ["Plane-wave PAW DFT. rev-vdW-DF2 made the structures and vibrations, from starts that learned potentials proposed, and r²SCAN+rVV10, optB88-vdW and RPBE are single points on those structures. optB88-vdW is close kin to rev-vdW-DF2, so their agreement shows little. RPBE has no dispersion, so it binds large fragments too weakly, to the slab and to each other. A star marks what is adsorbed. Energies are electronic, with no zero-point energy unless they say so. PET-MAD ran with D3 dispersion. A covered cell keeps its whole layer, and no barrier to getting through that is counted. Against 15 barriers of small molecules on Ru, Rh, Ir and NiAl, derived from measurements (three are those of functionals that match molecular beams, one of them RPBE), the mean absolute error was 0.41 eV (46% of the mean size) in rev-vdW-DF2, 0.50 (55%) in r²SCAN+rVV10, 0.35 (39%) in optB88-vdW and 0.16 (18%) in RPBE. On average rev-vdW-DF2 put the 7 from the gas 0.56 eV (77%) too low, the 5 splittings on the surface 0.29 eV (31%) too low and the 3 recombinations 0.28 eV (22%) too high. In rev-vdW-DF2, 29 differences between them of over 0.2 eV (0.87 on average) were 58% off, and 86% had the right sign. So rev-vdW-DF2 missed our pass mark (0.2 eV and 25%, with differences under 50% off and 85% right in sign). RPBE met it. Trends between faces are barely tested. No measured case had a halogen, a precursor or a large ligand, or was on Mo or a silicide. That check is of clean faces. Among spectators only two values were checked, water's binding among O on Ru and CO's barrier to burning among O on Rh (with 0.44 of a layer, against the measured 0.5), and the mean absolute error was 0.18 eV (20% of the mean size) in rev-vdW-DF2, 0.33 (37%) in r²SCAN+rVV10, 0.18 (21%) in optB88-vdW and 0.27 (30%) in RPBE. These are too few for a pass."], "members": [{"member": "none", "rev-vdW-DF2": -3.83, "r²SCAN+rVV10": -4.27, "optB88-vdW": -3.74, "RPBE": -0.37}, {"member": "N(CH3)2*, 5 in the cell, or 3.0 a nm²", "note": "Its own record lists doubts.", "rev-vdW-DF2": -1.55, "r²SCAN+rVV10": -1.99, "optB88-vdW": -1.53, "RPBE": 3.47}, {"member": "Al*, 9 in the cell, or 5.4 a nm²", "note": "Its own record lists doubts.", "rev-vdW-DF2": -2.55, "r²SCAN+rVV10": -2.81, "optB88-vdW": -2.48, "RPBE": 0.64}, {"member": "CH3*, 9 in the cell, or 5.4 a nm²", "note": "Its own record lists doubts. ", "rev-vdW-DF2": -1.58, "r²SCAN+rVV10": -1.87, "optB88-vdW": -1.51, "RPBE": 2.84}, {"member": "Si*, 9 in the cell, or 5.4 a nm²", "note": "Its own record lists doubts.", "rev-vdW-DF2": -0.68, "r²SCAN+rVV10": -0.79, "optB88-vdW": -0.77, "RPBE": 0.99}, {"member": "CO*, 11 in the cell, or 6.6 a nm²", "note": "Its own record lists doubts.", "rev-vdW-DF2": -2.39, "r²SCAN+rVV10": -2.42, "optB88-vdW": -2.49, "RPBE": 1.27}, {"member": "H*, 18 in the cell, or 10.8 a nm²", "note": "Its own record lists doubts.", "rev-vdW-DF2": -2.48, "r²SCAN+rVV10": -2.8, "optB88-vdW": -2.19, "RPBE": 1.15}, {"member": "NH*, 18 in the cell, or 10.8 a nm²", "note": "Its own record lists doubts.", "rev-vdW-DF2": 0.17, "r²SCAN+rVV10": 0.02, "optB88-vdW": 0.0, "RPBE": 1.8}, {"member": "O*, 18 in the cell, or 10.8 a nm²", "note": "Its own record lists doubts. ", "rev-vdW-DF2": -2.73, "r²SCAN+rVV10": -2.97, "optB88-vdW": -2.95, "RPBE": 0.81}, {"member": "B*, 27 in the cell, or 16.2 a nm²", "note": "Its own record lists doubts.", "rev-vdW-DF2": -0.92, "r²SCAN+rVV10": -0.96, "optB88-vdW": -1.04, "RPBE": 0.84}], "agreement": {"margin": 0.05, "all methods but RPBE": {"on_each_member's_sign": {"agree": 9, "disagree": 0, "too_close_to_tell": 1}, "on_each_pair's_order": {"agree": 41, "disagree": 1, "too_close_to_tell": 3}}, "all methods": {"on_each_member's_sign": {"agree": 1, "disagree": 8, "too_close_to_tell": 1}, "on_each_pair's_order": {"agree": 29, "disagree": 13, "too_close_to_tell": 3}}, "r²SCAN+rVV10 against rev-vdW-DF2": {"on_each_member's_sign": {"agree": 9, "disagree": 0, "too_close_to_tell": 1}, "on_each_pair's_order": {"agree": 43, "disagree": 0, "too_close_to_tell": 2}, "mean_difference": -0.232, "mean_absolute_difference_as_percent_of_the_mean_size": 12.3, "mean_absolute_difference_in_changes_between_members_as_percent_of_their_mean_size": 12.9}, "optB88-vdW against rev-vdW-DF2": {"on_each_member's_sign": {"agree": 9, "disagree": 0, "too_close_to_tell": 1}, "on_each_pair's_order": {"agree": 42, "disagree": 1, "too_close_to_tell": 2}, "mean_difference": -0.016, "mean_absolute_difference_as_percent_of_the_mean_size": 6.6, "mean_absolute_difference_in_changes_between_members_as_percent_of_their_mean_size": 12.9}, "RPBE against rev-vdW-DF2": {"on_each_member's_sign": {"agree": 2, "disagree": 8}, "on_each_pair's_order": {"agree": 32, "disagree": 11, "too_close_to_tell": 2}, "mean_difference": 3.2, "mean_absolute_difference_as_percent_of_the_mean_size": 169.4, "mean_absolute_difference_in_changes_between_members_as_percent_of_their_mean_size": 97.7}}}]}